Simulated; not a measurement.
{"formula": "Bi2O2Se", "space_group": "I4/mmm", "property": "vacancy", "of": {"defect": "O vacancy", "charge": 0}, "method": {"name": "r²SCAN supercell, relaxed in a fixed cell", "program": "dft", "known_error": "In 25 pure metals the vacancy's energy was 0.3 eV from the measured one on average and up to 1.1 eV off, and O's in twelve oxides 0.8 eV and up to 1.9; no alloy or metallic compound was checked, and of magnetic compounds only two oxides, whose O vacancies were 0.3 and 0.9 eV too high."}, "notes": ["It is in a supercell of 60 atoms that repeats every 11.0 Å.", "In the compound the chemical potential of O is at most its element's, and wherever it is lower, the vacancy costs less by as much.", "Only the neutral defect was calculated, though in a crystal with a gap a charged one may cost less.", "The values leave out spin–orbit coupling.", "The remaining notes are on the crystal's structure and ground state.", "Without spin–orbit coupling, the gap in r²SCAN of a compound of Pb, Bi or Po can be far wider than the real one, as it is in PbTe and Bi₂Te₃.", "With spin–orbit coupling a gap in r²SCAN is usually too narrow, so it needn't be nearer the real one than the gap without."], "values": {"formation_energy_with_its_atom_put_in_its_element_eV": 3.58, "the_same_with_no_atom_moved_eV": 3.65, "element_as": "O₂ molecules", "change_of_net_moment_muB": 0.0}, "structure": {"cell": {"a": 3.893, "c": 12.287}, "sites": [["Bi", "4e", 0, 0, 0.3524], ["O", "4d", 0, 0.5, 0.25], ["Se", "2a", 0, 0, 0]], "relaxed_in": "r²SCAN", "starting_structure": "a calculated one from the Materials Project"}, "ground_state": {"method": "r²SCAN", "program": "dft", "energy_above_hull_meV_per_atom": 0, "magnetic_order": "none"}, "notes_on_the_results": {"notes": ["Relaxing moves the nearest atoms: 4 Bi by 0.04 Å inwards on average; 4 O by 0.04 Å outwards on average.", "The crystal's gap in r²SCAN is 0.84 eV, and the vacancy leaves 2.0 electrons in it, about 0.4 eV above the valence band (from 0.0 to 0.5 eV in this cell).", "A learned potential (PET-OMat) gave DFT its first guess, and found no other low minimum by pushing the atoms around this vacancy."]}, "run_times": {"this_property": ["The learned potential PET-OMat, relaxations of a supercell with a vacancy (59 atoms, 1 defect position): 50 s on 16 vCPUs (AMD EPYC).", "r²SCAN relaxation in a fixed cell, 2 runs (2×2×2 k-mesh): 2.4 min (60 atoms, 4 steps) and 3.9 min (59 atoms, 7 steps) on 16 vCPUs (AMD EPYC).", "r²SCAN single point, 3 runs (59 atoms): from 46 s (45 k-points) to 2.2 min (2×2×2 k-mesh, spin-polarised) on 16 vCPUs (AMD EPYC), summing to 3.8 min.", "r²SCAN single point, 3 runs: from 2 s (5 atoms, 96 k-points) to 51 s (59 atoms, 2×2×2 k-mesh) on 4 vCPUs (AMD EPYC), summing to 60 s.", "Together these used 3.0 vCPU-hours.", "Its runs, timed or not, include those on the perfect crystal, but not any shared ones behind its element's energy."]}}